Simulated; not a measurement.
{"formula": "Ti6Ni16Si7", "space_group": "Fm-3m", "property": "Bader charges", "method": {"name": "r²SCAN, with Bader's analysis of the density", "program": "our DFT code", "known_error": "In our tests on over 100 crystals, our DFT code's and VASP's mean charges of an element differed by 0.01 e in the median, and by about 0.3 e at most, in perchlorates, where our DFT code's match a calculation with all the electrons."}, "notes": ["Sites are numbered by element in the order of the structure's list, and are given only where an element's atoms differ by 0.05 e or more.", "A Bader charge is not an oxidation state: in a salt it's usually smaller, and in an alloy it also counts how the atoms share the space.", "Our own script averages the atoms' charges, and gives any maximum of the density on a bond between two like atoms of a non-metal or metalloid to those atoms.", "Electrons between the atoms, as in an electride, count as an atom's unless the density has a maximum there."], "structure": {"cell": {"a": 11.086}, "sites": [["Ti", "24e", 0.2978, 0, 0], ["Ni", "32f", 0.1178, 0.1178, 0.1178], ["Ni", "32f", 0.3339, 0.3339, 0.3339], ["Si", "4a", 0, 0, 0], ["Si", "24d", 0, 0.25, 0.25]], "relaxed_in": "r²SCAN", "starting_structure": "a calculated one from the Materials Project"}, "values": {"mean_charges_e": {"Ti": 1.42, "Ni": -0.66, "Si": 0.28}, "charges_of_unlike_sites_e": {"Ni1": -0.44, "Ni2": -0.87, "Si1": 0.58, "Si2": 0.23}, "mean_basin_volumes_Å3": {"Ti": 10.5, "Ni": 12.4, "Si": 11.2}}, "ground_state": {"method": "r²SCAN", "program": "our DFT code", "energy_above_hull_meV_per_atom": 0, "magnetic_order": "none"}, "run_times": {"this_property": ["Our DFT code, r²SCAN single point with Bader charges (29 atoms, 7×7×7 k-mesh): 33 s on 16 vCPUs (AMD EPYC)."]}}